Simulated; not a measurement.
{"formula": "MgHg4S5", "space_group": "I-4m2", "property": "vacancy", "of": {"defect": "Hg vacancy", "charge": 0}, "method": {"name": "r²SCAN+rVV10 supercell, relaxed in a fixed cell", "program": "dft", "known_error": "In 25 pure metals the vacancy's energy was 0.3 eV from the measured one on average and up to 1.1 eV off, and five vacancies other than O's in compounds with a gap were 0.2 to 1.1 eV too low; no alloy or metallic compound was checked, and of magnetic compounds only two oxides, whose O vacancies were 0.3 and 0.9 eV too high."}, "notes": ["Only the neutral defect was calculated, though in a crystal with a gap a charged one may cost less.", "An element's sites are numbered in the order in which the structure lists them.", "The values leave out spin–orbit coupling."], "caution": "The crystal's structure or ground state is in some doubt; see the notes after the results.", "values": {"formation_energy_with_its_atom_put_in_its_element_eV": null, "element_as": null, "change_of_net_moment_muB": null}, "structure": {"cell": {"a": 4.144, "c": 29.047}, "sites": [["Mg", "2a", 0, 0, 0], ["Hg", "4e", 0, 0, 0.1988], ["Hg", "4e", 0, 0, 0.4037], ["S", "2c", 0, 0.5, 0.25], ["S", "4f", 0, 0.5, 0.0448], ["S", "4f", 0, 0.5, 0.6476]], "relaxed_in": "r²SCAN+rVV10", "starting_structure": "a calculated one, made by putting other elements into a structure from the Materials Project or the Crystallography Open Database and relaxing it with the learned potential PET-OMat"}, "ground_state": {"method": "r²SCAN+rVV10", "program": "dft", "energy_above_hull_meV_per_atom": 50, "magnetic_order": "none"}, "notes_on_the_results": {"notes": ["Its energy isn't settled. Of the 61 atoms over 5.8 Å away, it moves 1 by more than the 0.5 Å that is allowed. The largest such move is Hg's 0.53 Å, so the supercell may be too small for it, or the crystal unstable. In a supercell of 90 atoms that repeats every 12.4 Å, the calculation gave 2.12 eV for the vacancy on Hg1, against solid Hg (space group R-3m). A lone vacancy's energy in this crystal may be very different, so nothing here counts as a value. A learned potential (PET-OMat) gave DFT its first guess. Six further starting structures for DFT had a new bond between two of the vacancy's anions. One of those gave the lowest form.", "The remaining notes are on the crystal's structure and ground state.", "In r²SCAN+rVV10, a gap as narrow as this crystal's is often half the real one, or less."]}, "run_times": {"this_property": ["The learned potential PET-OMat, relaxations of a supercell with a vacancy (89 atoms, 2 defect positions): 60 s on 16 vCPUs (AMD EPYC).", "r²SCAN+rVV10 relaxation in a fixed cell, 12 runs (9 k-points): from 63 s (89 atoms, 4 steps) to 4.7 min (89 atoms, 14 steps) on 16 vCPUs (AMD EPYC), summing to 25 min.", "r²SCAN+rVV10 single point, 26 runs (89 atoms): from 49 s (9 k-points) to 2.8 min (3×3×3 k-mesh) on 16 vCPUs (AMD EPYC), summing to 41 min.", "r²SCAN+rVV10 single point (10 atoms, 81 k-points): 10 s on 4 vCPUs (Intel Xeon Platinum 8488C).", "Together these used 18 vCPU-hours.", "Its runs, timed or not, include those on the perfect crystal, but not any shared ones behind its element's energy."]}}